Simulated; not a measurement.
{"formula": "TaNbGe", "space_group": "Fmmm", "property": "relaxed structure and formation energy", "method": {"name": "r²SCAN", "program": "dft", "known_error": "On alloys and other crystals with few anions or none in our tests, it missed measured formation enthalpies by 0.05 eV per atom and volumes by 1.5% on average. Its competing phases and elements may have used any of our builds. Put on one zero, their energies agreed within 0.13 meV per atom in nine of ten, but about one magnetic run in fifty ended in another state."}, "notes": ["A learned potential took the relaxation's first steps, and DFT finished it. No distortion of lower symmetry was looked for, except any that an order of spins or orbitals brings, so the crystal may be unstable against one.", "The values with spin–orbit coupling rest on a further run, with no atom moved. All the others leave it out.", "The hull is built from a list of measured and predicted phases of these elements, in the same method. Most of those were relaxed by a learned potential and then loosely by DFT, which in a few left the potential's cell as it was.", "In our tests the cohesive energies of 22 transition metals missed by 0.4 eV per atom on average, and a compound carries its elements' errors in proportion.", "The states at the Fermi level are averaged over about 0.1 eV.", "The formation energy is relative to bcc Ta, bcc Nb and diamond Ge."], "values": {"formation_energy_eV_per_atom": -0.379, "energy_above_hull_meV_per_atom": 90, "cohesive_energy_eV_per_atom": 6.47, "band_gap_eV": 0.0, "states_at_fermi_level_per_eV_per_atom": 0.63, "unenhanced_sommerfeld_coefficient_mJ_per_K2_per_mol_of_atoms": 1.48, "density_g_per_cm3": 11.36, "volume_Å3_per_atom": 16.88, "magnetic_order": "none", "formation_energy_with_spin_orbit_eV_per_atom": -0.387, "band_gap_with_spin_orbit_eV": 0.0, "states_at_fermi_level_with_spin_orbit_per_eV_per_atom": 0.56, "dimensions_of_bonding": 3, "is_polar": false, "nearest_neighbours_Å": {"Ge–Ge": 2.64, "Ta–Ge": 2.67, "Nb–Ge": 2.68}, "neighbours": {"Ta": "4 Ge at 2.67 Å, 3 Ta (1 at 2.81 and 2 at 3.08 Å) and 8 Nb (2 at 3.29 and 6 at 3.30 Å)", "Nb": "4 Ge at 2.68 Å, 3 Nb (1 at 2.80 and 2 at 3.07 Å) and 8 Ta (2 at 3.29 and 6 at 3.30 Å)", "Ge": "2 Ge at 2.64 Å, 4 Ta at 2.67 Å and 4 Nb at 2.68 Å"}, "lowest_mixture_of_other_formulas": [{"formula": "Nb5Ge3", "space_group": "I4/mcm", "share_of_atoms": 0.533, "formation_energy_eV_per_atom": -0.555, "structure_is_from": "Alexandria"}, {"formula": "Ta3Ge", "space_group": "P4_2/n", "share_of_atoms": 0.333, "formation_energy_eV_per_atom": -0.329, "structure_is_from": "the Materials Project"}, {"formula": "Ta5Ge3", "space_group": "I4/mcm", "share_of_atoms": 0.133, "formation_energy_eV_per_atom": -0.418, "structure_is_from": "our own calculations"}], "energy_above_that_mixture_meV_per_atom": 82}, "structure": {"cell": {"a": 5.277, "b": 8.75, "c": 8.776}, "sites": [["Ta", "8i", 0, 0, 0.16], ["Nb", "8h", 0, 0.3397, 0], ["Ge", "8f", 0.25, 0.25, 0.25]], "relaxed_in": "r²SCAN", "before_relaxation": {"source": "a calculated one from the Alexandria database", "space_group": "Fmmm", "cell": {"a": 5.308, "b": 8.806, "c": 8.82}, "sites": [["Ta", "8i", 0, 0, 0.1603], ["Nb", "8h", 0, 0.3395, 0], ["Ge", "8f", 0.25, 0.25, 0.25]]}}, "notes_on_the_results": {"notes": ["The crystal lies 90 meV per atom above another structure of this formula, one built by analogy with a form of NbPtGe, in space group Pnma. That structure has a formation energy of −0.469 eV per atom and 17.0 Å³ per atom, and is listed with 12 atoms in its primitive cell. On its own mesh of k-points, that structure's gap is zero in r²SCAN.", "No lower state came from starting with parallel or opposed spins."]}, "run_times": {"relaxation_and_ground_state": ["The learned potential PET-MAD, first guess at the structure, which DFT may not use (6 atoms): 12 s on 4 vCPUs (Intel Xeon).", "r²SCAN single point, 12 runs: from 8 s (6 atoms, 7×7×7 k-mesh, light settings) to 42 s (12 atoms, 180 k-points, spin-polarised, light settings) on 4 vCPUs (Intel Xeon), summing to 4.3 min.", "r²SCAN relaxation (6 atoms, 360 k-points, 6 steps): 25 s on 4 vCPUs (Intel Xeon).", "r²SCAN single point with band energies (6 atoms, 8×8×8 k-mesh, bands at 367 k-points): 10 s on 16 vCPUs (Intel Xeon).", "r²SCAN single point with density of states (6 atoms, 6×6×6 k-mesh, 12×12×12 k-mesh for the density of states): 16 s on 4 vCPUs (Intel Xeon).", "r²SCAN+SOC single point with density of states (6 atoms, 6×6×6 k-mesh, 12×12×12 k-mesh for the density of states): 31 s on 16 vCPUs (Intel Xeon).", "Together these used 32 vCPU-minutes."]}}